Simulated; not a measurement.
{"formula": "MnAu2Cl8", "space_group": "C2/c", "property": "orbital make-up of the electronic states", "method": {"name": "r²SCAN+U+rVV10 (U = 1.7 eV on Mn), with Löwdin's projections of the states", "program": "our DFT code", "known_error": "In our tests on eleven compounds of Cr to Ni, VASP's U, which acts on other orbitals than our DFT code's, gave the d states 1 to 9 points more of the valence edge, in one made the lowest empty state another band's, and moved the d states' centre up by up to 0.4 eV and the anion's p down by up to 0.6 in the five where those were compared, while another choice of orbitals often changes a share by 10 to 60% of itself."}, "notes": ["Our DFT code projects the states on free atoms' orbitals, made orthogonal by Löwdin's method, and our own script averages over energy, so counts and shares are approximate.", "A shell's centre is the mean energy of the middle 80% of its filled states, over all its element's atoms, and its marks are the means around their 10% and 90% points. Its count includes its share of the bonds, so a formally empty shell has one too.", "Energies are from the valence-band top, and states are counted down to −12 eV, or −17 for Cl 3p. A shell may have gaps between its marks, so its centre is a mean and needn't be a level. Weight in a distant band can pull a mark far out, and the centre too.", "The U lowers the filled states of the shell that it acts on and raises the empty ones, so these figures depend on its size.", "The shares of the highest filled and the lowest empty state are means over any states that are degenerate with them. Those within 0.3 eV can differ, since a flatter band nearby can outweigh that state.", "The rest of the states lies in shells that aren't named, such as most elements' outer s, or in no orbital, as between the atoms. Most metals' empty p shells aren't projected on, so their neighbours' counts and shares take in part of that weight.", "These states are calculated without spin–orbit coupling, which would split Au 5d.", "The remaining notes are on the crystal's structure and ground state.", "In our tests on five chlorides and bromides, the gap in r²SCAN with a U was up to 1.5 eV too narrow.", "r²SCAN+U+rVV10 can choose the wrong magnetic order, or give one to a crystal that really has none."], "caution": "The crystal's structure or ground state is in some doubt; see the notes after the results.", "values": {"filled_shells": {"Mn 3d": {"electrons_per_atom": 5.2, "centre_eV": -2.7, "lower_mark_eV": -4.1, "upper_mark_eV": -0.5}, "Au 5d": {"electrons_per_atom": 9.0, "centre_eV": -3.99, "lower_mark_eV": -5.8, "upper_mark_eV": -1.4}, "Cl 3p": {"electrons_per_atom": 5.4, "centre_eV": -2.27, "lower_mark_eV": -5.1, "upper_mark_eV": -0.5}}, "shares_within_0.3_eV_of_the_valence_band_top_percent": {"Cl 3p": 68, "Mn 3d": 27, "Au 5d": 4, "the rest": 1}, "shares_within_0.3_eV_of_the_conduction_band_bottom_percent": {"Cl 3p": 63, "Au 5d": 32, "Mn 3d": 1, "the rest": 5}, "shares_of_the_highest_filled_state_percent": {"Cl 3p": 68, "Mn 3d": 26, "Au 5d": 6, "the rest": 1}, "shares_of_the_lowest_empty_state_percent": {"Cl 3p": 61, "Au 5d": 33, "Mn 3d": 1, "the rest": 5}}, "structure": {"cell": {"a": 16.718, "b": 7.289, "c": 12.668, "beta": 133.81}, "sites": [["Mn", "4e", 0, 0.0104, 0.25], ["Au", "8f", 0.1324, 0.1535, 0.1403], ["Cl", "8f", 0.0308, 0.2421, 0.4243], ["Cl", "8f", 0.0637, 0.2596, 0.9188], ["Cl", "8f", 0.1965, 0.0476, 0.359], ["Cl", "8f", 0.2101, 0.4438, 0.7977]], "relaxed_in": "r²SCAN+U+rVV10 (U = 1.7 eV on Mn)", "starting_structure": "a guess, made by putting other elements into another crystal's structure, and relaxing or resizing it with learned potentials"}, "ground_state": {"method": "r²SCAN+U+rVV10", "program": "our DFT code", "energy_above_hull_meV_per_atom": 0, "magnetic_order": "antiferromagnetic", "kind_of_order_is_decided_in_this_method": false}, "notes_on_the_results": {"notes": ["The remaining notes are on the crystal's structure and ground state.", "The magnetic order is undecided, since the lowest states are too close to rank with confidence."]}, "run_times": {"this_property": ["Our DFT code, r²SCAN+U+rVV10 single point with density of states (22 atoms, 4×4×4 k-mesh, 9×9×9 k-mesh for the density of states, spin-polarised): 18 min on 16 vCPUs (Intel Xeon)."]}}